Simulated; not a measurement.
{"formula": "Ca6N2Te3", "space_group": "I4/mmm", "property": "band gap", "method": {"name": "HSE06, without phonons or spin–orbit coupling, but for the values that name the coupling", "program": "dft", "known_error": "In our tests on 150 semiconductors to which it gave 1 to 4 eV, HSE06 missed the measured gap by 0.3 eV on average, and was up to about 1 eV too narrow in ionic ones."}, "notes": ["The change that spin–orbit coupling makes to the gap is from HSE06 made self-consistent with it.", "In our tests on 16 gaps under 4 eV, HSE06 with the coupling was 0.2 eV narrower than measured on average, and it can be 1 eV narrower in an ionic crystal."], "structure": {"cell": {"a": 4.718, "c": 25.267}, "sites": [["Ca", "4e", 0, 0, 0.3098], ["Ca", "8g", 0, 0.5, 0.086], ["N", "4e", 0, 0, 0.3971], ["Te", "2a", 0, 0, 0], ["Te", "4e", 0, 0, 0.1815]], "relaxed_in": "r²SCAN+rVV10", "starting_structure": "a calculated one from the Alexandria database"}, "values": {"band_gap_eV": 2.02, "gap_type": "direct", "valence_top_at": "Γ", "conduction_bottom_at": "Γ", "least_direct_gap_eV": 2.02, "band_gap_with_spin_orbit_eV": 1.92, "least_direct_gap_with_spin_orbit_eV": 1.92}, "ground_state": {"method": "r²SCAN+rVV10", "program": "dft", "energy_above_hull_meV_per_atom": 58, "band_gap_eV": 1.41, "band_gap_with_spin_orbit_eV": 1.34, "magnetic_order": "none"}, "notes_on_the_results": {"notes": ["The remaining notes are on the crystal's structure and ground state.", "The crystal lies 58 meV per atom above another structure of this formula, one from the Materials Project in space group R-3c."]}, "run_times": {"this_property": ["HSE06 single point with band energies (11 atoms, 64 k-points, bands at 1 k-point): 19 s on 16 vCPUs (AMD EPYC).", "HSE06 single point (11 atoms, 25 k-points): 6 s on 16 vCPUs (AMD EPYC).", "HSE06+SOC single point (11 atoms, 25 k-points): 40 s on 16 vCPUs (AMD EPYC).", "Together these used 17 vCPU-minutes."]}}